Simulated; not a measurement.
{"material": "amorphous Sb₃₅Ag₇Se₅₈", "nominal_atomic_percent": {"Ag": 7.0, "Sb": 35.0, "Se": 58.0}, "how_its_cells_were_made": "The learned potential PET-MAD-S 1.6 cooled 6 melts of about 100 atoms (starting temperature 1000 to 1200 K) at 8.2 to 9.2 K/ps, under 1 GPa and with its pressure corrected to DFT's, to 45% of their starting temperature, and then to 300 K in a few ps. VASP, in r²SCAN+rVV10 without spin, then relaxed each glass's atoms and volume at 0 K. The melts were cooled under a load, which was chosen to bring six trial glasses near their measured densities. So fast a quench leaves more disorder than a real glass has, and the composition may really crystallise or unmix.", "cell": "Number 2 of 6. One cell's values scatter about the glass's.", "atoms_in_the_cell": {"Ag": 7, "Sb": 35, "Se": 58}, "structure": {"method": "A learned potential's quench, last relaxed in r²SCAN+rVV10 by our DFT code.", "cubic_cell_side_angstrom": 14.348, "positions_angstrom": {"Ag": [[0.1, 4.68, 11.72], [8.58, 0.26, 7.74], [14.18, 1.79, 5.18], [3.17, 12.29, 10.23], [8.08, 11.57, 7.77], [11.88, 6.6, 2.81], [0.66, 9.04, 2.84]], "Sb": [[2.74, 7.33, 5.31], [8.09, 1.44, 3.92], [3.01, 4.82, 9.98], [8.16, 4.53, 2.22], [6.91, 1.56, 11.24], [3.91, 2.77, 5.21], [9.87, 4.31, 11.83], [7.38, 11.38, 2.86], [13.56, 4.89, 6.2], [1.48, 1.56, 8.35], [1.55, 1.01, 2.37], [11.65, 6.89, 9.79], [10.28, 3.46, 6.33], [2.98, 11.81, 14.26], [0.95, 12.27, 5.44], [9.07, 7.32, 4.8], [4.81, 0.84, 0.26], [3.92, 4.81, 1.87], [12.29, 12.7, 8.32], [5.98, 5.45, 12.06], [2.45, 7.98, 12.44], [4.8, 13.81, 7.24], [12.06, 1.15, 10.57], [0.43, 5.48, 0.73], [13.34, 12.33, 1.81], [8.45, 8.59, 12.23], [13.56, 11.66, 12.47], [13.37, 2.45, 13.88], [0.58, 10.37, 8.57], [11.13, 9.47, 6.81], [5.07, 8.78, 0.72], [5.86, 9.51, 5.94], [10.63, 10.27, 0.39], [6.97, 12.06, 11.73], [3.64, 8.29, 9.26]], "Se": [[6.83, 13.38, 9.29], [3.63, 0.45, 9.36], [5.51, 4.23, 9.74], [8.53, 10.42, 10.37], [1.35, 11.49, 2.99], [7.06, 3.37, 13.25], [1.6, 3.25, 3.8], [12.95, 2.69, 7.39], [1.03, 7.85, 8.95], [9.72, 2.46, 2.09], [10.38, 13.68, 9.79], [11.0, 9.02, 4.19], [6.96, 8.42, 3.8], [3.84, 10.63, 8.29], [4.51, 5.66, 4.28], [8.96, 2.67, 9.99], [6.35, 1.45, 6.73], [12.32, 4.6, 0.54], [9.96, 11.51, 3.29], [12.14, 4.42, 10.42], [1.64, 2.75, 10.8], [3.68, 9.55, 4.41], [7.95, 4.15, 4.88], [13.34, 9.9, 0.75], [2.47, 2.07, 0.16], [0.64, 13.2, 14.25], [5.93, 6.27, 0.77], [5.28, 2.67, 2.55], [14.08, 13.9, 10.97], [11.26, 12.66, 14.02], [11.57, 6.37, 7.2], [3.99, 13.45, 12.57], [12.49, 10.44, 9.69], [4.23, 13.3, 1.89], [13.31, 1.31, 1.87], [10.04, 0.93, 5.61], [3.47, 5.19, 12.67], [6.57, 12.01, 5.27], [0.08, 6.59, 3.06], [10.44, 11.98, 6.62], [13.3, 13.71, 4.91], [9.12, 6.43, 10.17], [11.0, 8.68, 12.71], [2.84, 0.39, 5.61], [4.49, 6.89, 7.23], [7.95, 10.65, 13.99], [9.5, 6.74, 1.94], [5.05, 9.18, 12.56], [1.7, 10.66, 11.83], [2.52, 8.14, 0.7], [2.46, 3.77, 7.36], [8.63, 8.67, 7.19], [14.26, 6.96, 12.99], [8.86, 13.53, 2.32], [11.83, 4.21, 4.37], [11.07, 1.64, 12.98], [14.07, 10.0, 6.09], [8.17, 14.16, 12.73]]}}, "density": {"method": "The volume that VASP's r²SCAN+rVV10 gave after the learned potential's quench.", "known_error": "It was about 4% under the measured density in 32 chalcogenide glasses and films.", "g_per_cm3": 5.4}, "thermal_conductivity": {"method": "Calculated by the harmonic theory of Allen and Feldman, in r²SCAN+rVV10 without spin, by our plane-wave PAW DFT code. That relaxed the cell's atoms again at its volume, to 0.003 eV/Å, and found its force constants by perturbation theory, at 420 eV and Γ. They were interpolated to 4×4×4 wavevectors. The long-ranged forces of the Born charges are left out in this cell, where the filled and empty levels at that k-point, which may be a defect's, lie within 0.5 eV, and the levels there are smeared by 0.05 eV. A mode's diffusivity sums its couplings to the others by the heat flux, and we gave that sum's delta function a Gaussian's standard deviation of 0.33 meV, which is four spacings of the lower half of the modes. The modes have Bose–Einstein statistics, and the structure is frozen at every temperature. Anharmonicity, the long free paths of sound waves, any electrons' heat and a film's interfaces are left out.", "known_error": "It usually reads low, and it failed its check on changes. For about 35 chalcogenide glasses and films at room temperature, it gave a median of about 0.75 of the measured value, and 0.6 to 1.15 for eight in ten. Most bulk selenides read about 0.7, as did Ge₂Sb₂Te₅, the best-measured film, while one laboratory's films and two Te-rich glasses mostly read high. It followed the changes among bulk Ge–Ga–Se glasses, but among like tellurides it did worse than assuming none. Other temperatures are unchecked, and many such glasses soften or crystallise below 600 K.", "at_300_k_w_per_m_k": 0.186, "along_x_y_and_z_at_300_k_w_per_m_k": [0.166, 0.214, 0.178], "by_temperature_w_per_m_k": {"100 K": 0.167, "150 K": 0.178, "200 K": 0.183, "250 K": 0.185, "300 K": 0.186, "400 K": 0.188, "500 K": 0.188, "600 K": 0.188}}, "run_times": ["r²SCAN+rVV10 relaxation, perturbation theory and Allen–Feldman sums in our DFT code (100 atoms): 3,896 s on 16 vCPUs (AMD EPYC)."]}